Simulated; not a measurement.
{"step": "CH3C(C)C(CH3)O* + O* → CH3C(C)C(CH2)O* + OH*", "face": "Ru(0001)", "about": "Part of a network of reactions for the thermal atomic layer deposition of Ru on itself. The slab was cut from the crystal at rev-vdW-DF2's lattice (a = 2.711, c = 4.276 Å), and is 6.4 Å thick, with its lowest 50% of atoms held. In rev-vdW-DF2's tests of this slab with Cl, CO and an adatom, a finer k-mesh than the energies' moved an energy of adsorption by up to 0.01 eV (0.5%), a wider cell (where the site was the same) by 0.01 eV (0.6%), and more held layers by 0.07 eV (3.3%), where the percentages are of those energies' mean size.", "method": "Plane-wave PAW DFT in our DFT code. rev-vdW-DF2 made the structures and vibrations, from starts that learned potentials proposed, and r²SCAN+rVV10, optB88-vdW and RPBE are single points on those structures. optB88-vdW is close kin to rev-vdW-DF2, so their agreement shows little, and RPBE has no dispersion, so it binds large fragments too weakly. A star marks what is adsorbed. Each fragment is alone in its cell on a clean face, where a film that grows is crowded and rough. Energies are electronic, with no zero-point energy unless they say so. The slab is Ru64, with its lowest 32 atoms held, in a cell of 1.02 nm² by 25 Å, with a dipole correction. Its k-mesh is 2×2 shifted for structures and 3×3 shifted for energies, which are extrapolated from a Gaussian smearing of 0.2 eV. Each energy had a search for lower electronic states. rev-vdW-DF2's also tested for a magnet, and the other methods have spin only where it found one. Wavenumbers are with the slab held still, so by the reduced mass the stretch of a bond to one of its atoms is too low, by up to about half where that atom is much the lighter. Reactants and products are each at their lowest found, and apart, from runs that aren't among those timed here. Atoms count as bonded within 1.22 times the sum of their covalent radii plus 0.1 Å, and hollows of different stacking aren't told apart.", "search": "The learned potential PET-MAD began 18 scans and 40 guesses with the bonds half made, and refined the lowest, which it also tried at 24 other places. Another learned potential climbed from 32 copies of the lowest tops. DFT tried 4 of the lowest paths, and a lower one may exist. Moves between sites and conformers are taken to be faster than the step. One calculator jumped between all these structures, which is the likely cause of any warning on its trajectory's energy.", "known_errors": ["Against 15 barriers of small molecules on Ru, Rh, Ir and NiAl, derived from measurements (three are those of functionals that match molecular beams, one of them RPBE), the mean absolute error was 0.41 eV (46% of the mean size) in rev-vdW-DF2, 0.50 (55%) in r²SCAN+rVV10, 0.35 (39%) in optB88-vdW and 0.16 (18%) in RPBE. On average rev-vdW-DF2 put the 7 from the gas 0.56 eV (77%) too low, the 5 splittings on the surface 0.29 eV (31%) too low and the 3 recombinations 0.28 eV (22%) too high. In rev-vdW-DF2, 29 differences between them of over 0.2 eV (0.87 on average) were 58% off, and 86% had the right sign. So rev-vdW-DF2 missed our pass mark (0.2 eV and 25%, with differences under 50% off and 85% right in sign). RPBE met it. Trends between faces are barely tested. No measured case had a halogen, a precursor or a large ligand, or was on Mo or a silicide.", "A random 162 steps were searched again on PET-MAD alone, about three times as hard and from another seed. In rev-vdW-DF2 its top was over 0.1 eV lower (about 14% of a typical barrier) in 24, and that much higher in 11. Only 10 of the lower ones were converged saddles that lead to the products, and those were at most 0.5 eV lower.", "As a test of the program alone, VASP made r²SCAN+rVV10 single points on the same structures for 1099 steps of smaller fragments without spin. Its barriers differed from our DFT code's by a mean 0.004 eV (0.6% of their mean size), and by at most 0.03."], "outcome": "The top is a saddle that was converged on DFT's forces, with a negative curvature along its mode. DFT relaxations from its two sides gave the structures before and after it. Those could stop at 0.05 eV/Å, so either may be a shelf and no true minimum.", "top_above_the_reactants_eV": {"rev-vdW-DF2": 1.25, "r²SCAN+rVV10": 1.33, "optB88-vdW": 1.28, "RPBE": 1.46, "range": "0.21 eV, 16% of their mean size (0.08 eV without RPBE)"}, "reaction_energy_eV": {"rev-vdW-DF2": 0.48, "r²SCAN+rVV10": 0.46, "optB88-vdW": 0.58, "RPBE": 0.81, "range": "0.35 eV, 60% of their mean size (0.12 eV without RPBE)", "signs": "agree"}, "rates": {"about": "By transition-state theory, at kT/h over the highest in free energy of the top and the two sides, with no tunnelling, diffusion or count of equivalent paths. Where two fragments meet, a constant is per site, and is to be multiplied by both coverages. The adsorbate's atoms vibrate harmonically on a rigid slab, with imaginary modes and those under 50 cm⁻¹ raised to that, which understates the entropy of what is loosely bound.", "°C": [200, 300, 400], "forward": {"rev-vdW-DF2_zero_point_change_to_the_top_eV": -0.13, "rev-vdW-DF2_prefactor_over_the_top_at_300_°C_per_s": "9.3e+11", "log10_rate_constant_per_s": {"rev-vdW-DF2": [-0.1, 2.1, 3.5], "r²SCAN+rVV10": [-0.9, 1.4, 2.9], "optB88-vdW": [-0.4, 1.8, 3.3], "RPBE": [-2.3, 0.2, 2.0], "range": [2.2, 1.9, 1.5], "range_without_RPBE": [0.8, 0.7, 0.6]}}, "backward": {"rev-vdW-DF2_zero_point_change_to_the_top_eV": -0.07, "rev-vdW-DF2_prefactor_over_the_top_at_300_°C_per_s": "3.0e+12", "log10_rate_constant_per_s": {"rev-vdW-DF2": [5.1, 6.4, 7.3], "r²SCAN+rVV10": [4.0, 5.5, 6.5], "optB88-vdW": [5.8, 7.0, 7.8], "RPBE": [6.3, 7.4, 8.1], "range": [2.3, 1.9, 1.6], "range_without_RPBE": [1.8, 1.5, 1.3]}}}, "in_rev-vdW-DF2": {"apart": {"CH3C(C)C(CH3)O*": "C to 3 Ru; C to 1 Ru; O to 1 Ru", "O*": "O to 3 Ru", "CH3C(C)C(CH2)O*": "C to 3 Ru; C to 1 Ru (×3); O to 1 Ru", "OH*": "O to 3 Ru"}, "along_the_path": {"before": {"eV_against_the_top_on_the_structures_mesh": -1.25, "parting_C8–H9_Å": 1.1, "forming_H9–O13_Å": 3.14, "bonded": "C to 3 Ru; C to 1 Ru; O to 1 Ru; O to 3 Ru"}, "top": {"eV_against_the_top_on_the_structures_mesh": 0.0, "parting_C8–H9_Å": 1.65, "forming_H9–O13_Å": 1.09, "bonded": "C to 3 Ru; C to 1 Ru; O to 1 Ru; O to 3 Ru"}, "after": {"eV_against_the_top_on_the_structures_mesh": -0.01, "parting_C8–H9_Å": 1.98, "forming_H9–O13_Å": 1.02, "bonded": "C to 3 Ru; C to 1 Ru; O to 1 Ru; O to 3 Ru"}}, "at_the_top": {"bonds_to_the_slab_Å": {"C1–Ru(s)": [1.99, 2.04, 2.07], "C2–Ru(s)": [2.25], "O12–Ru(s)": [2.03], "O13–Ru(s)": [2.1, 2.13, 2.24]}, "own_bonds_Å": {"C1–C2": 1.43, "C2–C3": 1.52, "C2–C7": 1.49, "C7–C8": 1.4, "C7–O12": 1.32}, "bader_charge_e": -1.55, "bader_charges_e": {"C1": -0.51, "C2": -0.09, "C3": 0.02, "C7": 0.65, "C8": -0.16, "O12": -1.06, "O13": -1.02}, "work_function_eV": {"clean": 5.3, "with_it": 4.88}, "d_band_centre_of_the_bonded_atoms_when_clean_eV": -1.46, "largest_move_of_a_slab_atom_Å": 0.11, "wavenumbers_cm-1": "284i 115 120 141 219 222 258 267 324 350 373 450 481 508 529 595 628 637 660 772 911 958 981 1000 1055 1096 1242 1249 1293 1346 1413 1423 1437 1670 2906 2967 2992 3053 3147", "structure_Å": "C1 0.00 0.00 1.27; C2 -0.08 1.11 2.18; C3 -1.34 1.29 3.00; H4 -2.16 0.69 2.57; H5 -1.18 0.94 4.04; H6 -1.67 2.34 3.03; C7 1.11 1.91 2.59; C8 0.96 2.98 3.47; H9 0.30 4.03 2.38; H10 0.12 3.01 4.17; H11 1.87 3.52 3.75; O12 2.30 1.68 2.06; O13 -0.01 4.59 1.50; Ru(s) -1.46 -0.80 0.09; Ru(s) 1.37 -0.81 0.07; Ru(s) -0.09 1.62 -0.01; Ru(s) 2.64 1.59 0.06; Ru(s) -1.42 3.94 0.04; Ru(s) -0.06 6.29 0.04; Ru(s) 1.28 3.96 -0.03"}}, "run_times": ["a search for a fragment's poses with the learned potential PET-MAD (76 atoms): 357 s on 16 vCPUs (AMD EPYC).", "a search for a step's saddles with the learned potential PET-MAD (77 atoms): 921 s on 16 vCPUs (AMD EPYC).", "rev-vdW-DF2 search for a saddle and its ends in our DFT code, with the learned potential PET-MAD choosing the steps, 2 runs (77 atoms): 256 to 540 s each on 16 vCPUs (AMD EPYC).", "rev-vdW-DF2 relaxation of a slab in our DFT code (64 atoms): 29 s on 16 vCPUs (AMD EPYC).", "rev-vdW-DF2 single point on a slab in our DFT code, with a search for lower electronic states, 3 runs (64 to 77 atoms): 18 to 319 s each on 16 vCPUs (AMD EPYC).", "r²SCAN+rVV10 single point on a slab in our DFT code, with a search for lower electronic states, 2 runs (64 to 77 atoms): 115 to 140 s each on 16 vCPUs (AMD EPYC).", "optB88-vdW single point on a slab in our DFT code, with a search for lower electronic states, 2 runs (64 to 77 atoms): 35 to 49 s each on 16 vCPUs (AMD EPYC).", "RPBE single point on a slab in our DFT code, with a search for lower electronic states, 2 runs (64 to 77 atoms): 31 to 41 s each on 16 vCPUs (AMD EPYC).", "searches for saddles and their ends with a learned potential, and not DFT (77 atoms): 14 s on one shared H100.", "rev-vdW-DF2 force constants of an adsorbate by finite differences in our DFT code, 3 runs (77 atoms): 329 to 416 s each on 16 vCPUs (AMD EPYC)."]}